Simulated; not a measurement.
{"material": "amorphous SiO₂/largely crystalline HfO₂ with an oxide layer of 50% Sc and 50% Y", "family": "dipole layers between amorphous silica and largely crystalline hafnia", "design": {"dopant": "Y", "codopant": "Sc", "share": 50}, "added_cations_1e14_per_cm2": {"Sc": 3.63, "Y": 3.63}, "method": "Learned potentials made this structure. NEP89 quenched the two films, and PET-MAD relaxed them, and then, with every mass set to 25 u, melted the middle of the stack at 5000 K, held it at 3200 K for 4.5 ps, cooled it to 1400 K in 9 ps and then to 100 K, and relaxed it. r²SCAN at 500 eV (PAW, Γ point, dipole correction) then relaxed it for up to 12 steps, towards 0.12 eV/Å. Atoms tagged 0 stayed where the potentials put them, and those tagged 2 moved as one body. The undoped stacks' and crystalline oxides' values were calculated beforehand in the DFT code, with the same PAW files. A threshold shift is the vacuum step of a blank, which is the same stack with a layer of HfO₂, less this stack's.", "check_against_measurements": "This method missed its check: for six elements, differences between mean shifts were 0.32 V off, where 0.25 was allowed and predicting no change gives 0.44. That supports a large change's direction, and not its size. The other quantities are unchecked. Measured with Sc alone, in other stacks: −0.05 V for a whole film of its oxide, with fixed charge taken out (Adachi et al., ECS Transactions 11(4), 157, 2007). Measured with Y alone, in other stacks: −0.14 V for 0.1 nm of its oxide, and −0.22 V for 0.7 nm (Zheng et al., IEEE Transactions on Electron Devices, 2022).", "limits": "There is no silicon channel, gate metal or fixed charge, and the layer was put at the interface by hand. The potentials have no explicit long-range electrostatics. PET-MAD's energies favour large dipoles more than r²SCAN's do, so it probably exaggerates differences between layers. The slab's free faces can set its gap. The melt's height is fixed by an assumed volume for each oxide, which the added thickness mostly repeats.", "note": "This is one small glass. Its step scatters from glass to glass by 0.6 to 1.2 V, depending on the layer, so only the mean of many is a prediction. A state's shares are as the DFT code divides it among the atoms, and another division would give other shares.", "zero_of_the_shifts": "The blank only adds HfO₂ to HfO₂, which should shift nothing, yet its vacuum step lies 0.26 ± 0.05 V from that of the stack with no layer, for an unknown cause. So the zero of these shifts is unsure by about that much, and those from the blank were mostly more negative than the measured ones.", "threshold_shift_of_all_cells_V": {"mean": -0.287, "standard_error": 0.081, "cells": 128, "mean_from_the_stack_with_no_layer": -0.023}, "r2SCAN": {"vacuum_step_hafnia_less_silica_eV": -0.622, "slab_gap_eV": 3.957, "highest_filled_state_shares": {"O": 0.96, "Si": 0.0, "Hf": 0.04, "Y": 0.0, "Sc": 0.0}, "lowest_empty_state_shares": {"O": 0.41, "Si": 0.01, "Hf": 0.14, "Y": 0.22, "Sc": 0.22}, "threshold_shift_V": -0.996, "largest_force_left_eV_per_angstrom": 0.061, "dopants": {"Sc": {"effective_coordination_number": 4.28, "oxygen_bond_angstrom": 2.045, "share_of_its_oxygens_on_Si": 0.67, "share_of_its_oxygens_on_Hf": 0.4}, "Y": {"effective_coordination_number": 5.64, "oxygen_bond_angstrom": 2.277, "share_of_its_oxygens_on_Si": 0.57, "share_of_its_oxygens_on_Hf": 0.57}}, "Si_O_Si_bridges": 39, "oxygens_on_one_Si": 18, "O_O_bonds": 0}, "structure_from_the_learned_potentials": {"cell_angstrom": [10.5, 10.5, 29.0], "elements": "O O O O O O Si Si O Si Si O Si Si O O O Si O O O O O Si O Si O O O O O O Si O O Si Si Si O Si O O O O Si O O O Si O O Si Si Si O Si O O O Si O Si O O O Si O O O Si O O O Hf O Hf O O Hf O O O O O Hf Hf O O O O O O Hf O Hf O O O O Hf O O O O O O Hf Hf Hf Hf O O Hf O O O Hf Hf O O O Hf O O O Hf Hf Hf O Hf O O O Hf Hf O O Hf O O O O O Hf O O O Y Y Sc O O O Y O O O Sc O Y O O Sc Sc", "tags": "01001011010111000000111110000110010111011001010100001110001000111111111121122112221212221211211211112221111212112222212221212222212112111211211111111111111111111111", "positions_angstrom": [[6.141, 8.973, 7.324], [1.288, 4.075, 12.714], [9.391, 1.949, 9.084], [10.166, 5.298, 6.278], [1.026, 7.896, 9.927], [6.963, 2.756, 8.437], [8.359, 3.217, 9.222], [9.102, 0.864, 12.718], [1.742, 6.793, 5.506], [4.463, 8.676, 10.441], [8.683, 5.002, 6.884], [8.793, 0.518, 11.16], [7.776, 4.969, 11.604], [0.782, 8.931, 13.993], [5.403, 3.307, 6.479], [3.148, 7.397, 7.683], [1.824, 9.548, 8.007], [3.17, 6.574, 6.278], [3.683, 3.306, 8.457], [4.172, 9.455, 9.073], [5.356, 9.714, 11.274], [6.668, 0.654, 15.326], [10.166, 7.745, 14.009], [3.556, 3.622, 10.07], [5.012, 7.192, 10.21], [0.199, 6.823, 6.028], [8.494, 9.266, 6.6], [4.538, 7.1, 5.55], [6.724, 8.22, 5.029], [3.249, 2.279, 10.84], [3.574, 5.784, 12.726], [7.877, 6.436, 6.663], [0.592, 8.653, 8.594], [2.439, 4.78, 10.465], [10.077, 9.801, 9.077], [9.024, 0.426, 9.566], [1.548, 8.058, 11.418], [5.008, 10.355, 12.734], [7.638, 0.006, 8.838], [9.092, 6.556, 13.85], [6.092, 3.053, 14.915], [3.407, 5.007, 6.53], [8.854, 4.558, 8.458], [1.282, 6.613, 12.058], [5.357, 8.448, 5.967], [8.267, 2.146, 13.527], [4.016, 9.436, 6.309], [0.648, 10.205, 14.967], [8.147, 7.855, 5.818], [7.968, 3.675, 6.199], [6.979, 1.038, 6.491], [7.304, 10.127, 7.312], [2.68, 3.732, 15.069], [5.59, 5.712, 9.909], [8.624, 10.263, 18.214], [4.506, 4.257, 7.445], [0.11, 7.644, 7.43], [5.345, 5.358, 8.359], [5.396, 9.066, 13.723], [3.329, 9.028, 7.758], [9.567, 7.525, 5.05], [6.842, 2.643, 6.827], [8.29, 3.622, 10.812], [0.04, 1.574, 12.854], [3.167, 8.371, 11.444], [6.784, 1.804, 14.162], [4.925, 4.402, 10.612], [4.771, 6.456, 14.923], [7.124, 5.864, 10.416], [2.168, 5.245, 12.013], [0.925, 9.235, 12.365], [8.605, 10.086, 13.553], [10.325, 3.479, 23.969], [1.177, 1.068, 16.435], [10.238, 7.628, 16.979], [10.323, 10.169, 22.444], [5.074, 9.051, 22.157], [6.994, 5.194, 20.264], [3.113, 4.086, 18.386], [5.073, 6.329, 21.958], [5.074, 3.799, 22.148], [6.822, 3.48, 23.967], [10.067, 2.623, 16.328], [8.573, 9.054, 22.151], [3.181, 9.465, 18.232], [6.823, 4.918, 22.438], [10.326, 6.285, 23.909], [10.321, 1.036, 23.921], [4.622, 2.745, 18.63], [1.572, 9.049, 22.152], [1.431, 5.405, 17.996], [2.94, 4.932, 20.21], [1.573, 7.577, 23.541], [3.617, 10.472, 19.94], [10.426, 3.74, 17.967], [8.574, 3.804, 22.155], [8.832, 5.124, 18.0], [4.999, 8.311, 18.475], [3.695, 3.642, 16.325], [5.027, 6.947, 16.91], [5.081, 1.078, 21.96], [8.573, 6.332, 21.955], [3.32, 8.725, 23.971], [6.798, 10.27, 20.259], [1.921, 8.168, 19.126], [1.699, 2.683, 17.863], [5.251, 1.209, 19.848], [1.573, 2.33, 23.546], [8.727, 6.152, 19.896], [5.073, 7.578, 23.544], [6.67, 5.65, 16.742], [1.708, 2.409, 14.9], [10.326, 4.916, 22.438], [3.324, 6.283, 23.913], [1.578, 6.326, 21.955], [10.322, 8.726, 23.968], [3.323, 10.163, 22.443], [8.328, 6.708, 16.608], [6.823, 6.286, 23.912], [6.824, 8.727, 23.97], [8.574, 1.084, 21.96], [10.268, 8.993, 18.724], [1.575, 3.797, 22.151], [8.07, 7.616, 18.617], [3.325, 3.477, 23.968], [3.324, 4.915, 22.438], [8.573, 7.582, 23.54], [5.075, 2.332, 23.542], [3.326, 1.035, 23.912], [6.797, 9.265, 18.4], [1.57, 1.077, 21.963], [3.138, 7.758, 16.816], [7.775, 7.247, 14.49], [6.824, 10.17, 22.445], [8.645, 1.089, 19.852], [10.228, 7.517, 20.088], [4.562, 5.459, 18.111], [8.574, 2.331, 23.546], [1.119, 10.201, 17.879], [10.134, 10.245, 20.318], [6.828, 1.037, 23.92], [6.824, 8.356, 16.511], [5.539, 0.32, 17.992], [1.481, 6.383, 19.904], [3.638, 3.412, 13.792], [9.755, 2.527, 19.25], [7.0, 2.296, 19.501], [10.22, 3.475, 14.228], [6.467, 4.249, 18.496], [1.475, 6.818, 16.233], [5.974, 1.154, 12.899], [8.999, 5.771, 12.417], [3.137, 0.441, 16.618], [4.878, 1.668, 16.424], [3.502, 0.184, 13.096], [6.724, 4.677, 12.758], [9.392, 5.474, 15.063], [3.815, 7.602, 13.637], [1.699, 5.003, 15.257], [2.254, 1.862, 12.63], [2.077, 8.041, 14.473], [10.395, 5.009, 20.229], [5.181, 4.706, 13.884], [7.188, 9.236, 14.631]]}, "structure_after_r2SCAN": {"cell_angstrom": [10.5, 10.5, 29.0], "elements": "O O O O O O Si Si O Si Si O Si Si O O O Si O O O O O Si O Si O O O O O O Si O O Si Si Si O Si O O O O Si O O O Si O O Si Si Si O Si O O O Si O Si O O O Si O O O Si O O O Hf O Hf O O Hf O O O O O Hf Hf O O O O O O Hf O Hf O O O O Hf O O O O O O Hf Hf Hf Hf O O Hf O O O Hf Hf O O O Hf O O O Hf Hf Hf O Hf O O O Hf Hf O O Hf O O O O O Hf O O O Y Y Sc O O O Y O O O Sc O Y O O Sc Sc", "tags": "01001011010111000000111110000110010111011001010100001110001000111111111121122112221212221211211211112221111212112222212221212222212112111211211111111111111111111111", "positions_angstrom": [[6.141, 8.973, 7.324], [1.288, 3.747, 12.76], [9.391, 1.949, 9.084], [10.166, 5.298, 6.278], [0.97, 7.839, 9.92], [6.963, 2.756, 8.437], [8.358, 3.202, 9.206], [9.142, 0.501, 12.756], [1.742, 6.793, 5.506], [4.42, 8.573, 10.414], [8.683, 5.002, 6.884], [8.798, 0.407, 11.169], [7.737, 4.78, 11.651], [0.836, 8.481, 14.08], [5.403, 3.307, 6.479], [3.148, 7.397, 7.683], [1.824, 9.548, 8.007], [3.17, 6.574, 6.278], [3.683, 3.306, 8.457], [4.172, 9.455, 9.073], [5.345, 9.518, 11.308], [6.781, 0.193, 15.425], [10.241, 7.283, 14.118], [3.583, 3.459, 10.083], [4.999, 7.109, 10.163], [0.199, 6.823, 6.028], [8.494, 9.266, 6.6], [4.538, 7.1, 5.55], [6.724, 8.22, 5.029], [3.351, 2.087, 10.837], [3.541, 5.434, 12.782], [7.877, 6.436, 6.663], [0.592, 8.653, 8.594], [2.403, 4.521, 10.5], [10.077, 9.801, 9.077], [9.023, 0.415, 9.573], [1.534, 7.808, 11.409], [5.051, 10.023, 12.82], [7.638, 0.006, 8.838], [9.144, 6.134, 13.901], [6.141, 2.61, 15.042], [3.407, 5.007, 6.53], [8.854, 4.558, 8.458], [1.284, 6.336, 11.988], [5.357, 8.448, 5.967], [8.343, 1.739, 13.659], [4.016, 9.436, 6.309], [0.626, 9.712, 15.086], [8.147, 7.855, 5.818], [7.968, 3.675, 6.199], [6.979, 1.038, 6.491], [7.304, 10.127, 7.312], [2.736, 3.181, 15.147], [5.573, 5.624, 9.93], [8.664, 9.595, 18.296], [4.506, 4.257, 7.445], [0.11, 7.644, 7.43], [5.345, 5.358, 8.359], [5.458, 8.684, 13.737], [3.329, 9.028, 7.758], [9.567, 7.525, 5.05], [6.842, 2.643, 6.827], [8.243, 3.495, 10.795], [0.104, 1.161, 12.92], [3.129, 8.187, 11.384], [6.868, 1.384, 14.296], [4.923, 4.296, 10.597], [4.816, 6.003, 14.98], [7.071, 5.759, 10.536], [2.132, 4.941, 12.054], [0.927, 8.88, 12.479], [8.61, 9.664, 13.487], [10.356, 2.724, 24.036], [1.234, 0.518, 16.54], [10.248, 7.0, 17.07], [10.355, 9.414, 22.511], [5.105, 8.296, 22.224], [7.041, 4.462, 20.312], [3.175, 3.459, 18.476], [5.104, 5.574, 22.024], [5.106, 3.044, 22.214], [6.853, 2.725, 24.034], [10.146, 2.096, 16.43], [8.605, 8.299, 22.218], [3.188, 8.829, 18.292], [6.855, 4.163, 22.504], [10.357, 5.53, 23.976], [10.353, 0.281, 23.988], [4.664, 2.091, 18.7], [1.604, 8.294, 22.219], [1.491, 4.791, 18.08], [2.98, 4.256, 20.291], [1.604, 6.822, 23.608], [3.658, 9.793, 19.994], [10.476, 3.132, 18.143], [8.606, 3.049, 22.222], [8.863, 4.488, 18.044], [5.019, 7.682, 18.538], [3.731, 3.035, 16.404], [5.058, 6.335, 17.002], [5.113, 0.323, 22.027], [8.605, 5.577, 22.022], [3.352, 7.97, 24.038], [6.821, 9.578, 20.333], [1.939, 7.526, 19.206], [1.745, 2.063, 17.996], [5.289, 0.54, 19.926], [1.605, 1.575, 23.613], [8.743, 5.472, 19.95], [5.104, 6.823, 23.611], [6.7, 5.056, 16.775], [1.789, 1.854, 14.948], [10.357, 4.161, 22.505], [3.356, 5.528, 23.98], [1.609, 5.572, 22.022], [10.353, 7.972, 24.035], [3.355, 9.408, 22.51], [8.334, 6.138, 16.656], [6.854, 5.531, 23.979], [6.855, 7.972, 24.037], [8.606, 0.329, 22.027], [10.327, 8.349, 18.808], [1.607, 3.042, 22.218], [8.035, 6.938, 18.701], [3.356, 2.722, 24.035], [3.356, 4.16, 22.505], [8.604, 6.827, 23.606], [5.106, 1.577, 23.609], [3.358, 0.28, 23.979], [6.83, 8.623, 18.471], [1.601, 0.322, 22.03], [3.152, 7.127, 16.889], [7.834, 6.804, 14.567], [6.855, 9.415, 22.512], [8.667, 0.399, 19.937], [10.254, 6.822, 20.136], [4.628, 4.815, 18.178], [8.605, 1.576, 23.613], [1.152, 9.578, 17.932], [10.168, 9.549, 20.398], [6.859, 0.282, 23.987], [6.853, 7.795, 16.564], [5.598, -0.303, 18.052], [1.508, 5.726, 19.987], [3.671, 3.002, 13.832], [9.781, 1.826, 19.325], [7.031, 1.618, 19.608], [10.312, 2.989, 14.366], [6.532, 3.564, 18.519], [1.486, 6.228, 16.314], [6.046, 0.786, 13.029], [9.002, 5.528, 12.407], [3.179, -0.161, 16.707], [4.912, 1.062, 16.513], [3.559, -0.108, 13.205], [6.737, 4.386, 12.821], [9.422, 4.984, 15.051], [3.882, 7.182, 13.71], [1.734, 4.434, 15.351], [2.306, 1.532, 12.591], [2.146, 7.607, 14.537], [10.429, 4.308, 20.256], [5.23, 4.258, 13.983], [7.261, 8.787, 14.679]]}, "run_times": ["melt and quench of 2 cells with the learned potential PET-MAD, 64 runs (164 atoms): 2,066 to 5,312 s each on 4 vCPUs (AMD EPYC, Intel Xeon).", "r²SCAN relaxation, 128 runs (164 atoms): 88 to 698 s each on 16 vCPUs (AMD EPYC, Intel Xeon).", "HSE06 single point, 4 runs (164 atoms): 453 to 908 s each on 16 vCPUs (AMD EPYC, Intel Xeon)."]}